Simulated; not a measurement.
{"formula": "Ba5Zn2", "space_group": "C2/c", "property": "relaxed structure and formation energy", "method": {"name": "r²SCAN", "program": "dft", "known_error": "On alloys and other crystals with few anions or none in our tests, it missed measured formation enthalpies by 0.05 eV per atom and volumes by 1.5% on average. Its competing phases and elements may have used any of our builds. Put on one zero, their energies agreed within 0.13 meV per atom in nine of ten, but about one magnetic run in fifty ended in another state."}, "notes": ["A learned potential took the relaxation's first steps, and DFT finished it. No distortion of lower symmetry was looked for, except any that an order of spins or orbitals brings, so the crystal may be unstable against one.", "The hull is built from a list of measured and predicted phases of these elements, in the same method. Most of those were relaxed by a learned potential and then loosely by DFT, which in a few left the potential's cell as it was.", "The states at the Fermi level are averaged over about 0.1 eV.", "A label such as Ba1 counts that element's sites, in the structure's order.", "The formation energy is relative to bcc Ba and hcp Zn.", "Our list of phases has no other structure of this formula, so none was compared.", "r²SCAN can give a metal moments that are too large, or that the real one lacks, and can choose the wrong order."], "values": {"formation_energy_eV_per_atom": -0.086, "energy_above_hull_meV_per_atom": 41, "cohesive_energy_eV_per_atom": 1.96, "band_gap_eV": 0.0, "states_at_fermi_level_per_eV_per_atom": 0.9, "unenhanced_sommerfeld_coefficient_mJ_per_K2_per_mol_of_atoms": 2.12, "density_g_per_cm3": 4.05, "volume_Å3_per_atom": 47.84, "magnetic_order": "antiferromagnetic", "kind_of_order_is_decided_in_this_method": true, "net_moment_μB_per_formula_unit": 0.0, "dimensions_of_bonding": 3, "is_polar": false, "nearest_neighbours_Å": {"Ba–Zn": 3.42}, "neighbours": {"Ba1": "4 Zn (2 at 3.42 and 2 at 3.51 Å) and 8 Ba (2 at 4.21, 2 at 4.26 and 4 at 4.37 Å)", "Ba2": "3 Zn (1 at 3.42, 1 at 3.46 and 1 at 4.23 Å, the nearest two 134° apart) and 10 Ba at 4.26 to 4.66 Å", "Ba3": "3 Zn (1 at 3.42, 1 at 3.57 and 1 at 3.95 Å) and 10 Ba at 4.21 to 4.66 Å", "Zn": "8 Ba at 3.42 to 4.23 Å"}, "lowest_mixture_of_other_formulas": [{"formula": "Ba2Zn", "space_group": "I4/mmm", "share_of_atoms": 0.857, "formation_energy_eV_per_atom": -0.149, "structure_is_from": "the Materials Project"}, {"formula": "Ba", "share_of_atoms": 0.143}], "energy_above_that_mixture_meV_per_atom": 41}, "structure": {"cell": {"a": 19.823, "b": 8.012, "c": 8.525, "beta": 98.38}, "sites": [["Ba", "4e", 0, 0.0605, 0.25], ["Ba", "8f", 0.0939, 0.3901, 0.9346], ["Ba", "8f", 0.2146, 0.07, 0.3213], ["Zn", "8f", 0.1066, 0.2078, 0.5718]], "relaxed_in": "r²SCAN", "before_relaxation": {"source": "a calculated one from the Alexandria database", "space_group": "C2/c", "cell": {"a": 19.827, "b": 7.916, "c": 8.557, "beta": 97.33}, "sites": [["Ba", "4e", 0, 0.0694, 0.25], ["Ba", "8f", 0.0934, 0.3895, 0.9274], ["Ba", "8f", 0.2164, 0.0706, 0.3115], ["Zn", "8f", 0.1089, 0.2051, 0.5719]]}}, "run_times": {"relaxation_and_ground_state": ["The learned potential PET-MAD, first guess at the structure, which DFT may not use (14 atoms): 14 s on 4 vCPUs (Intel Xeon).", "r²SCAN single point (14 atoms, 15 k-points, spin-polarised): 4 s on one H100 GPU.", "r²SCAN single point, 8 runs (light settings): from 34 s (14 atoms, 50 k-points) to 7.6 min (14 atoms, 50 k-points, spin-polarised) on 4 vCPUs (Intel Xeon), summing to 34 min.", "r²SCAN single point, 3 runs (spin-polarised, light settings): from 32 s (28 atoms, 32 k-points) to 98 s (14 atoms, 50 k-points) on 16 vCPUs, summing to 3.3 min.", "r²SCAN relaxation, 3 runs (spin-polarised): from 7 s (28 atoms, 80 k-points, 2 steps) to 8 s (14 atoms, 160 k-points, 2 steps) on one H100 GPU, summing to 21 s.", "r²SCAN relaxation, 3 runs (spin-polarised): from 1.8 min (14 atoms, 160 k-points, 2 steps) to 4.2 min (14 atoms, 162 k-points, 2 steps) on 16 vCPUs, summing to 9.3 min.", "r²SCAN single point with band energies (28 atoms, 80 k-points, bands at 88 k-points, spin-polarised): 9 s on one H100 GPU.", "Together these used 5.6 vCPU-hours and 34 s of an H100."]}}